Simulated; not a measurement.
{"formula": "Li2Si2O5", "space_group": "Pbcn", "property": "relaxed structure and formation energy", "method": {"name": "r²SCAN", "program": "dft", "known_error": "On oxides and halides in our tests, it missed measured formation enthalpies by 0.07 eV per atom and volumes by 1% on average. Its competing phases and elements may have used any of our builds. Put on one zero, their energies agreed within 0.13 meV per atom in nine of ten, but about one magnetic run in fifty ended in another state."}, "notes": ["A learned potential took the relaxation's first steps, and DFT finished it. No distortion of lower symmetry was looked for, except any that an order of spins or orbitals brings, so the crystal may be unstable against one.", "The hull is built from a list of measured and predicted phases of these elements, in the same method. Most of those were relaxed by a learned potential and then loosely by DFT, which in a few left the potential's cell as it was.", "A label such as O1 counts that element's sites, in the structure's order.", "The formation energy is relative to bcc Li, diamond Si and O₂ molecules.", "The gap in r²SCAN is typically 20 to 30% too narrow, by our tests."], "structure": {"cell": {"a": 5.66, "b": 4.789, "c": 14.639}, "sites": [["Li", "8d", 0.0983, 0.192, 0.0509], ["Si", "8d", 0.0937, 0.3072, 0.8519], ["O", "4c", 0, 0.7568, 0.25], ["O", "8d", 0.0763, 0.2111, 0.5681], ["O", "8d", 0.1495, 0.3561, 0.3614]], "relaxed_in": "r²SCAN", "before_relaxation": {"source": "a measured one from the Crystallography Open Database", "space_group": "Pbcn", "cell": {"a": 5.683, "b": 4.784, "c": 14.648}, "sites": [["Li", "8d", 0.1043, 0.1942, 0.0508], ["Si", "8d", 0.0944, 0.3062, 0.8515], ["O", "4c", 0, 0.7562, 0.25], ["O", "8d", 0.0751, 0.2127, 0.5686], ["O", "8d", 0.1534, 0.3566, 0.3608]]}}, "values": {"formation_energy_eV_per_atom": -2.829, "energy_above_hull_meV_per_atom": 2, "cohesive_energy_eV_per_atom": 5.8, "band_gap_eV": 6.12, "gap_is_direct": false, "least_direct_gap_eV": 6.25, "density_g_per_cm3": 2.51, "volume_Å3_per_atom": 11.02, "magnetic_order": "none", "dimensions_of_bonding": 3, "is_polar": false, "nearest_neighbours_Å": {"Si–O": 1.58, "Li–O": 1.92}, "neighbours": {"Li": "4 O at 1.92 to 2.06 Å [LiO₄, with angles of 97 to 125°]", "Si": "4 O at 1.58 to 1.66 Å [SiO₄ tetrahedron, angles 106 to 115°]", "O1": "2 Si at 1.61 Å (158° apart)", "O2": "1 Si at 1.58 Å and 3 Li (1 at 1.92, 1 at 1.95 and 1 at 2.00 Å)", "O3": "2 Si at 1.65 and 1.66 Å (129° apart) and 1 Li at 2.06 Å"}, "shortest_distances_of_other_pairs_Å": {"Li–Li": 2.61, "Li–Si": 2.96, "Si–Si": 2.98}, "lowest_mixture_of_other_formulas": [{"formula": "Li2Si3O7", "space_group": "Pbcm", "share_of_atoms": 0.667, "formation_energy_eV_per_atom": -2.879, "structure_is_from": "the Materials Project"}, {"formula": "Li2SiO3", "space_group": "Cmc2_1", "share_of_atoms": 0.333, "formation_energy_eV_per_atom": -2.734, "structure_is_from": "the Materials Project"}], "energy_above_that_mixture_meV_per_atom": 2}, "measured": ["Measured at an unlisted temperature: a = 5.683 Å, b = 4.784 Å and c = 14.648 Å (Smith et al., Acta Crystallographica C, 1990; COD 9007747). The relaxed volume is 0.4% smaller. In the measured cell, the relaxed fractional coordinates put every atom within 0.04 Å of its measured place.", "Measured on Li2Si2O5 (Cc): density 2.454 g/cm³.", "Measured on Li2Si2O5 (phase not stated): density 2.45 g/cm³ (single crystal).", "Measured on Li2Si2O5 (phase not stated): density 2.454 g/cm³.", "Measured on Li2Si2O5 (phase not stated): formation enthalpy -602.5 kcal/mol, or -2.903 eV/atom (298 K).", "Measured on Li2Si2O5 (phase not stated): formation enthalpy -586.8 kcal/mol (single crystal, 298 K).", "Measured on Li2Si2O5 (phase not stated): formation enthalpy -2560.9 kJ/mol (single crystal, 298.15 K, solution calorimetry).", "Measured: volume 11.06 Å³/atom (diffraction)."], "notes_on_the_results": {"notes": ["Through its 4 O, Li shares an edge with 1 Li, and corners with 4 Li (Li–O–Li 99 to 112°) and 5 Si. Through its 4 O, Si shares corners with 5 Li and 3 Si (Si–O–Si 129 to 158°).", "Another structure of this formula, a measured one (COD 2003027) in space group Ccc2, lies 4 meV per atom below the crystal, which counts as a tie, and its volume is about 2% larger.", "The relaxed crystal is itself among the listed phases, one from the Materials Project, and the Materials Project or the COD lists a sample in its space group.", "No moments survive from a start with parallel spins.", "The band gap is indirect, from a point near k = (0, 0.44, 0) to Γ. The least direct gap lies at Γ. Here k is in the reciprocal axes of the conventional cell."]}, "run_times": {"relaxation_and_ground_state": ["The learned potential PET-MAD, first guess at the structure, which DFT may not use (36 atoms): 16 s on 4 vCPUs (AMD EPYC).", "r²SCAN single point (36 atoms, 24 k-points, spin-polarised): 25 s on 4 vCPUs (AMD EPYC).", "r²SCAN single point (36 atoms, 100 k-points): 11 s on 16 vCPUs (AMD EPYC).", "r²SCAN relaxation (36 atoms, 24 k-points, 5 steps): 10 s on 16 vCPUs (AMD EPYC).", "r²SCAN single point with band energies (36 atoms, 24 k-points, bands at 48 k-points): 12 s on 16 vCPUs (AMD EPYC).", "r²SCAN single point with band energies, 2 runs (36 atoms, 24 k-points): 16 s (bands at 7 k-points) and 18 s (bands at 8 k-points) on 4 vCPUs (AMD EPYC).", "Together these used 14 vCPU-minutes."]}}